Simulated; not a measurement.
{"formula": "Ba2Sr", "space_group": "I4/mmm", "property": "plasma frequency and Fermi velocity", "method": {"name": "r²SCAN", "program": "The DFT code and BoltzTraP2 26.3.1", "known_error": "In our tests on 28 metals, its plasma frequencies missed the measured ones by 13% in the median and were mostly too high, most of all in the magnets Fe and FeSn, at 1.7 and 2.6 times the measured."}, "notes": ["BoltzTraP2 interpolated the bands from 712 irreducible k-points. The sums over the Fermi surface are at 300 K, without spin–orbit coupling. The plasma frequency is Drude's, unscreened. All electrons are taken to have one mean free path λ, which isn't calculated. Correlations that make electrons heavier are left out.", "These are the figures of the magnetic order that is given, and can change much with that order."], "caution": "The crystal's structure or ground state is in some doubt; see the notes after the results.", "values": {"plasma_frequency_eV": 1.91, "rms_fermi_velocity_1e5_m_per_s": 3.46, "resistivity_times_mean_free_path_1e-16_ohm_m2": 50.5, "lowest_plasma_frequency_eV": 1.69, "highest_plasma_frequency_eV": 2.28, "resistivity_times_mean_free_path_along_best_axis_1e-16_ohm_m2": 36.6, "resistivity_times_mean_free_path_along_worst_axis_1e-16_ohm_m2": 62.2}, "structure": {"cell": {"a": 5.009, "c": 15.309}, "sites": [["Ba", "4e", 0, 0, 0.3381], ["Sr", "2a", 0, 0, 0]], "relaxed_in": "r²SCAN", "starting_structure": "a calculated one from the Open Quantum Materials Database"}, "ground_state": {"method": "r²SCAN", "program": "dft", "energy_above_hull_meV_per_atom": 1, "magnetic_order": "ferromagnetic"}, "notes_on_the_results": {"notes": ["The plasma frequency is 1.69 eV in the ab plane and 2.28 along c, with a root mean square of 1.91.", "The resistivity times λ is 62.2 × 10⁻¹⁶ Ω m² in the ab plane and 36.6 along c, with a harmonic mean of 50.5.", "The mean plasma frequency is 1.46 eV for the majority spin and 1.23 eV for the minority spin, which add in squares. In these sums the two spins have 0.43 and 0.31 states per eV and atom, with root-mean-square velocities of 3.49 and 3.43 × 10⁵ m/s. With one relaxation time, the current's spin polarisation is 17%, in favour of the majority spin.", "The remaining notes are on the crystal's structure and ground state.", "DFT often gives a metal weak moments that the real one lacks, so this one's may not be real."]}, "run_times": {"this_property": ["r²SCAN single point with band energies (3 atoms, 1,125 k-points, bands at 46 k-points, spin-polarised): 44 s on 4 vCPUs (AMD EPYC).", "r²SCAN single point with band energies, 6 runs (3 atoms, 1,125 k-points, spin-polarised): from 11 s (bands at 108 k-points) to 29 s (bands at 320 k-points) on 16 vCPUs (AMD EPYC), summing to 1.9 min.", "BoltzTraP2, band interpolation and Boltzmann transport, 4 runs (3 atoms, 10 bands): from 3 s (108 irreducible k-points) to 6 s (712 irreducible k-points) on 4 vCPUs (Intel Xeon), summing to 17 s.", "Together these used 35 vCPU-minutes."]}}